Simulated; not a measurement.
{"formula": "Yb2PdGe6", "space_group": "Cmce", "property": "relaxed structure and formation energy", "method": {"name": "r²SCAN", "program": "dft", "known_error": "On alloys and other crystals with few anions or none in our tests, it missed measured formation enthalpies by 0.05 eV per atom and volumes by 1.5% on average. Its competing phases and elements may have used any of our builds. Put on one zero, their energies agreed within 0.13 meV per atom in nine of ten, but about one magnetic run in fifty ended in another state."}, "notes": ["A learned potential took the relaxation's first steps, and DFT finished it. No distortion of lower symmetry was looked for, except any that an order of spins or orbitals brings, so the crystal may be unstable against one.", "The hull is built from a list of measured and predicted phases of these elements, in the same method. Most of those were relaxed by a learned potential and then loosely by DFT, which in a few left the potential's cell as it was.", "In our tests the cohesive energies of 22 transition metals missed by 0.4 eV per atom on average, and a compound carries its elements' errors in proportion.", "The states at the Fermi level are averaged over about 0.1 eV.", "A label such as Ge1 counts that element's sites, in the structure's order.", "The formation energy is relative to fcc Yb, fcc Pd (ferromagnetic in r²SCAN, unlike the real metal; the moments lower that metal by about 10 meV per Pd atom) and diamond Ge.", "r²SCAN binds trivalent Yb too weakly, by about 0.6 eV for each Yb atom beyond its usual error, and divalent YbCl₂ by 0.4, in our tests against measurement. It also puts Yb's filled 4f levels too high, which narrows the gap of a compound of divalent Yb or closes it."], "caution": "Some of these results are doubtful; see the notes after them.", "structure": {"cell": {"a": 8.193, "b": 7.999, "c": 21.957}, "sites": [["Yb", "16g", 0.249, 0.1249, 0.0829], ["Pd", "8f", 0, 0.125, 0.6422], ["Ge", "8f", 0, 0.0955, 0.1942], ["Ge", "8f", 0, 0.1211, 0.9625], ["Ge", "8f", 0, 0.1293, 0.53], ["Ge", "8f", 0, 0.1545, 0.3064], ["Ge", "16g", 0.2233, 0.1249, 0.8059]], "relaxed_in": "r²SCAN", "before_relaxation": {"source": "a measured one from the Crystallography Open Database", "space_group": "Cmce", "cell": {"a": 8.142, "b": 7.98, "c": 21.829}, "sites": [["Yb", "16g", 0.2495, 0.1246, 0.0826], ["Pd", "8f", 0, 0.1264, 0.6414], ["Ge", "8f", 0, 0.0956, 0.1941], ["Ge", "8f", 0, 0.1205, 0.9605], ["Ge", "8f", 0, 0.1308, 0.5292], ["Ge", "8f", 0, 0.1522, 0.3068], ["Ge", "16g", 0.2242, 0.1262, 0.8062]]}}, "values": {"formation_energy_eV_per_atom": -0.525, "energy_above_hull_meV_per_atom": 3, "cohesive_energy_eV_per_atom": 4.02, "band_gap_eV": 0.0, "states_at_fermi_level_per_eV_per_atom": 0.61, "unenhanced_sommerfeld_coefficient_mJ_per_K2_per_mol_of_atoms": 1.44, "density_g_per_cm3": 8.2, "volume_Å3_per_atom": 19.99, "magnetic_order": "none", "kind_of_order_is_decided_in_this_method": false, "list_of_orders": [{"order": "no moments", "energy_meV_per_magnetic_atom": 0}, {"order": "spins opposed in none of the Yb–Yb pairs at 4.00 Å, all at 4.15 Å and none at 7.34 Å (0.2 μB on Yb)", "energy_meV_per_magnetic_atom": 1.1}, {"order": "spins opposed in half of the Yb–Yb pairs at 4.00 Å, 3/4 at 4.15 Å and half at 7.34 Å (0.2 μB on Yb)", "energy_meV_per_magnetic_atom": 1.2}, {"order": "spins opposed in none of the Yb–Yb pairs at 4.00 Å, all at 4.15 Å and all at 7.34 Å (0.2 μB on Yb)", "energy_meV_per_magnetic_atom": 1.2}], "formation_energy_with_spin_orbit_eV_per_atom": -0.534, "band_gap_with_spin_orbit_eV": 0.0, "states_at_fermi_level_with_spin_orbit_per_eV_per_atom": null, "dimensions_of_bonding": 3, "is_polar": false, "nearest_neighbours_Å": {"Ge–Ge": 2.45, "Pd–Ge": 2.46, "Yb–Ge": 3.0}, "neighbours": {"Yb": "10 Ge at 3.00 to 3.34 Å and 2 Pd at 3.14 and 3.15 Å", "Pd": "5 Ge at 2.46 to 2.54 Å and 4 Yb (2 at 3.14 and 2 at 3.15 Å)", "Ge1, Ge4 and Ge5": "3 Ge at 2.49 to 2.54 Å, 1 Pd at 2.50 to 2.54 Å and 2 Yb at 3.16 to 3.19 Å [more Ge from 3.18 Å]", "Ge2": "2 Ge at 2.49 and 2.54 Å (103° apart) and 6 Yb (2 at 3.00, 2 at 3.06 and 2 at 3.34 Å)", "Ge3": "2 Ge at 2.45 and 2.49 Å, 1 Pd at 2.46 Å and 6 Yb (2 at 3.06, 2 at 3.12 and 2 at 3.22 Å)"}, "shortest_distances_of_other_pairs_Å": {"Yb–Yb": 4.0}, "lowest_mixture_of_other_formulas": [{"formula": "Yb2PdGe3", "space_group": "Fmmm", "share_of_atoms": 0.667, "formation_energy_eV_per_atom": -0.792, "structure_is_by_analogy": true}, {"formula": "Ge", "share_of_atoms": 0.333}], "energy_above_that_mixture_meV_per_atom": 3}, "measured": ["Measured at an unlisted temperature: a = 8.142 Å, b = 7.980 Å and c = 21.829 Å (Fornasini et al., Zeitschrift für Kristallographie - New Crystal Structures 217, 173, 2002; COD 8100654). The relaxed volume is 1.5% larger. In the measured cell, the relaxed fractional coordinates put every atom within 0.05 Å of its measured place.", "Measured: volume 19.70 Å³/atom (293 K, diffraction)."], "notes_on_the_results": {"notes": ["The values with spin–orbit coupling rest on a further run, with no atom moved. All the others leave it out. The states vary steeply with energy near the Fermi level, so their average can be far from the density at that level itself.", "Learned potentials relaxed some other structures of this formula and put them higher, and DFT didn't calculate them. The nearest is in space group Amm2, and is estimated to lie about 90 meV per atom higher.", "The relaxed crystal is itself among the listed phases, one from the Materials Project, and the Materials Project or the COD lists a sample in its space group.", "The magnetic order is undecided, since the lowest states are too close to rank with confidence. One of them has a net moment of 0.4 μB per formula unit, and the values are for another.", "This is the lowest state found from 35 collinear starts. The list's distances and energies, per Yb, are from rougher runs with fewer k-points, on the structure relaxed from parallel spins. With the full k-points, and relaxed only where that promised a gain, this state lies 2.3 meV per Yb below parallel spins. The list leaves out further states, from +1.2 up."]}, "run_times": {"relaxation_and_ground_state": ["The learned potential PET-MAD, first guess at the structure, which DFT may not use (36 atoms): 13 s on 4 vCPUs (AMD EPYC).", "r²SCAN single point, 42 runs: from 21 s (36 atoms, 15 k-points, spin-polarised) to 10 min (36 atoms, 144 k-points, spin-polarised) on 16 vCPUs, summing to 88 min.", "r²SCAN relaxation (36 atoms, 50 k-points, 6 steps): 77 s on 16 vCPUs (Intel Xeon).", "r²SCAN single point with band energies (36 atoms, 64 k-points, bands at 68 k-points): 85 s on 16 vCPUs (Intel Xeon).", "r²SCAN single point with density of states (36 atoms, 36 k-points, 288-point k-mesh for the density of states): 39 s on 16 vCPUs (Intel Xeon).", "r²SCAN+SOC single point with density of states (36 atoms, 36 k-points, 288-point k-mesh for the density of states): 4.4 min on 16 vCPUs (Intel Xeon).", "Together these used 25 vCPU-hours."]}}